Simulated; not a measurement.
{"formula": "Mn5Pd6In", "space_group": "P2/m", "property": "altermagnetism and spin splitting", "method": {"name": "r²SCAN", "program": "dft", "known_error": "Its classing of a given order agreed with a second analysis for all 137 antiferromagnets in our tests, so it is as sure as the calculated order and structure."}, "notes": ["The remaining notes are on the crystal's structure and ground state.", "r²SCAN can give a metal moments that are too large, or that the real one lacks, and can choose the wrong order.", "r²SCAN's large moments on Mn made several metals' volumes over 5% too large in our tests."], "structure": {"cell": {"a": 4.635, "b": 5.82, "c": 6.843, "beta": 97.2}, "sites": [["Mn", "1a", 0, 0, 0], ["Mn", "2m", 0.3373, 0, 0.6658], ["Mn", "2n", 0.3406, 0.5, 0.661], ["Pd", "2j", 0.5, 0.2435, 0], ["Pd", "4o", 0.1643, 0.2461, 0.3376], ["In", "1b", 0, 0.5, 0]], "relaxed_in": "r²SCAN", "starting_structure": "a calculated one from the Alexandria database"}, "values": {"is_altermagnet": false, "largest_spin_moment_within_a_sphere_μB": 4.18}, "ground_state": {"method": "r²SCAN", "program": "dft", "energy_above_hull_meV_per_atom": 32, "magnetic_order": "antiferromagnetic"}, "notes_on_the_results": {"notes": ["In the calculated order, spins are opposed in all of the Mn3–Mn3 pairs at 2.80 Å and in all of the Mn2–Mn2 pairs at 2.88 Å. An element's sites are numbered as they come in the structure. The real crystal's pattern can be another.", "It isn't an altermagnet, since a translation takes one spin's atoms to the other's, which makes the two spins' bands the same at every k-point. None of the orders that were searched is one."]}}